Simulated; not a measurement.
{"formula": "CsTbS2", "space_group": "R-3m", "property": "surface energy and band edges", "of": {"face": "(1 0 -1 4)", "termination": "S, with CsTb at 0.27 Å beneath it as cut"}, "method": {"name": "r²SCAN+rVV10 on a slab, with HSE06 for the band edges that are marked so", "program": "our DFT code", "known_error": "In our tests on ten faces, ionisation energies were on average 0.4 eV off in HSE06 and 0.8 in r²SCAN, and up to 1.1 and 1.7 too low (MgO), and seven faces' affinities 0.3 and 0.4 eV off on average, and up to 0.9 and 1.2; the surface energy is untested."}, "notes": ["The band edges are the crystal's own, and leave out the face's states in the gap.", "The cut breaks 5.3 Cs–S (3.46 Å) and 5.3 Tb–S (2.78 Å) bonds per nm², for the two new faces together.", "The band edges leave out the 4f levels of Tb, which may really lie in the gap and set the ionisation energy or the affinity.", "The slab is bare and stoichiometric. A learned potential (PET-OMat) chose its cut and starting positions, from which r²SCAN+rVV10 relaxed it, with its middle held. A reconstruction may have been missed.", "The remaining notes are on the crystal's structure and ground state.", "Tb is calculated as trivalent, with its 4f electrons held in the core, so their moment and levels are left out. Its PAW file is pslibrary's, regenerated with an added f projector that was set by agreement with VASP.", "The gap in r²SCAN+rVV10 is usually too narrow, but the 4f levels that are left out, above all Pr's and Tb's, can really lie inside a wide gap, and make the real one narrower still."], "values": {"surface_energy_J_per_m2": 0.48, "ionisation_energy_eV": 4.67, "electron_affinity_eV": 2.28, "ionisation_energy_hse06_eV": 4.99, "electron_affinity_hse06_eV": 2.0, "gap_at_face_eV": 2.25, "filled_surface_states_above_valence_top_eV": 0.14, "tensile_surface_stress_averaged_over_directions_N_per_m": 0.5, "outer_atoms_move_out_from_slab_middle_A": {"S": -0.04}}, "structure": {"cell": {"a": 4.073, "c": 24.077}, "sites": [["Cs", "3a", 0, 0, 0], ["Tb", "3b", 0, 0, 0.5], ["S", "6c", 0, 0, 0.2279]], "relaxed_in": "r²SCAN+rVV10", "starting_structure": "a calculated one from the Materials Project", "slab": {"atoms": 28, "thickness_A": 21.3, "surface_cell": {"a": 4.07, "b": 9.3, "gamma": 90.0}}}, "ground_state": {"method": "r²SCAN+rVV10", "program": "our DFT code", "energy_above_hull_meV_per_atom": 0, "magnetic_order_without_4f_moments": "none"}, "run_times": {"this_property": ["The learned potential PET-OMat, first guess at the structure, which DFT may not use (4 atoms): 9 s on 4 vCPUs (Intel Xeon).", "The learned potential PET-OMat, screening and relaxations of candidate slabs, 3 runs (at most 128 atoms): from 20 s (1 face) to 2.5 min (13 faces) on 16 vCPUs, summing to 3.4 min.", "Our DFT code, r²SCAN+rVV10 relaxation in a fixed cell, 6 runs (cell with vacuum): from 11 s (24 atoms, 12 k-points, 2 steps) to 43 s (32 atoms, 4 k-points, 9 steps) on 16 vCPUs (AMD EPYC), summing to 2.2 min.", "Our DFT code, r²SCAN+rVV10 single point, 6 runs (cell with vacuum): from 10 s (24 atoms, 15 k-points) to 33 s (48 atoms, 9 k-points) on 16 vCPUs (AMD EPYC), summing to 1.8 min.", "Our DFT code, r²SCAN+rVV10 single point, 6 runs: from 10 s (4 atoms, 120 k-points) to 20 s (16 atoms, 15 k-points, cell with vacuum) on 4 vCPUs (AMD EPYC), summing to 86 s.", "Our DFT code, r²SCAN+rVV10 single point with band energies, 3 runs (cell with vacuum): from 22 s (24 atoms, 15 k-points, bands at 26 k-points) to 56 s (48 atoms, 9 k-points, bands at 20 k-points) on 16 vCPUs (AMD EPYC), summing to 1.8 min.", "Our DFT code, r²SCAN+rVV10 single point with band energies, 2 runs (4 atoms, bands at 1 k-point): 5 s (100 k-points) and 5 s (64 k-points) on 4 vCPUs (AMD EPYC).", "Our DFT code, HSE06 single point, 4 runs: from 13 s (4 atoms, 100 k-points) to 17 min (32 atoms, 4 k-points, cell with vacuum) on 16 vCPUs (AMD EPYC), summing to 22 min.", "Together these used 8.5 vCPU-hours.", "These runs were for 3 cuts of its faces together."]}}